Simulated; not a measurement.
{"material": "amorphous As₄₅Ge₁₅Se₄₀", "family": "infrared chalcogenide glasses", "design": {"base": "As", "second": "Ge", "second_percent": 15, "third": "Se", "third_percent": 40, "fourth": null, "fourth_percent": 0}, "nominal_atomic_percent": {"As": 45.0, "Ge": 15.0, "Se": 40.0}, "method": "One cell of this glass, which learned potentials quenched from the melt and DFT then relaxed. One cell's values scatter about the glass's. The melts were cooled under a load, which was chosen to bring six trial glasses near their measured densities. So fast a quench leaves more disorder than a real glass has, and the composition may really crystallise or unmix. VASP then calculated the cells in r²SCAN+rVV10 at one k-point, without spin. A cell counts as relaxed if no force is over 0.15 eV/Å. A learned potential proposes how the ions follow a strain or a field, and directions in which it slides are pinned. That can leave one cell's modulus a fifth too high. The moduli are Voigt's averages, an upper bound. Neighbours are counted within 0.4 Å of the sum of their covalent radii but not across four-membered rings, and their means are over the atoms. The mean bond length averages each kind of bond's median. The formation energy is from the elements' crystals and molecules, whose runs had their own cutoff and k-meshes, with no correction. The electrons' responses are plain r²SCAN's. The spectrum is of independent electrons on a finer mesh, with the empty bands raised by HSE06's shift. Tauc's line is fitted where α is 100,000 to 400,000 per cm. The index is at 1550 nm, from that spectrum alone. The index leaves out the defects' absorption, below the Tauc gap or under 0.25 eV in r²SCAN. A nearly gapless cell's index can be a fifth from the others'.", "check_against_measurements": {"summary": "Against measurements on chalcogenide films and glasses, this method's mean error, and its root-mean-square error in a change, were: density 3% low and 4% (32 cases, and 1 with no value); Young's modulus 14% low and 20% (32 cases); index 7% high and 11% (18 cases); dielectric constant κ 4% high and 24% (8 cases, and 2 with no value); Tauc gap 22% low and 29% (27 cases). Over amorphous materials of all sorts, they were 1% high and 2% for 50 bond lengths, and 1% high and 13% for 53 coordination numbers. Between like materials the Tauc gap did no better than predicting no change. There were too few cases to judge dielectric constant κ. No formation energy or thermal conductivity was compared.", "properties": {"density": {"bar": "met", "least_change_taken_as_resolved": "10%"}, "Young's modulus": {"bar": "missed, with an error in a change of 20%, against a bar of 13% and 44% for predicting no change", "least_change_taken_as_resolved": "22%"}, "refractive index": {"bar": "missed, with an error in a change of 11%, against a bar of 3.5% and 22% for predicting no change", "least_change_taken_as_resolved": "13%"}, "mean bond length": {"bar": "missed, with an error in a change of 2.7% among films, against a bar of 2% and 22% for predicting no change", "least_change_taken_as_resolved": "4%"}, "mean coordination number": {"bar": "missed, with an error in a change of 13% (15% among films), against a bar of 10% and 69% for predicting no change", "least_change_taken_as_resolved": "17%"}}, "failed": {"Tauc gap, between like materials": "an error in a change of 29%, against a bar of 9% and 24% for predicting no change"}}, "atoms_in_the_cell": {"As": 44, "Ge": 15, "Se": 39}, "density_g_per_cm3": 4.565, "youngs_modulus_gpa": 24.678, "mean_coordination": 2.755, "mean_bond_length_angstrom": 2.441, "formation_energy_ev_per_atom": -0.036, "static_dielectric_constant": 12.137, "refractive_index": 3.137, "tauc_gap_ev": 1.194, "bulk_modulus_gpa": 18.278, "shear_modulus_gpa": 9.678, "electronic_dielectric_constant": 9.233, "hse06_gap_between_levels_at_gamma_ev": 0.959, "failures": [], "structure_from_the_learned_potential": {"cubic_cell_side_angstrom": 13.957, "positions_angstrom": {"As": [[13.487, 11.37, 6.103], [4.549, 12.085, 9.571], [11.229, 10.304, 5.903], [8.884, 9.253, 10.788], [12.863, 2.795, 13.837], [4.259, 13.936, 1.786], [11.316, 2.632, 1.779], [13.934, 0.474, 0.475], [6.734, 9.198, 9.571], [9.817, 0.454, 13.3], [13.338, 4.756, 3.225], [0.52, 4.298, 1.042], [4.65, 13.74, 7.764], [4.879, 13.533, 11.539], [6.66, 3.199, 6.126], [2.504, 0.99, 8.138], [7.69, 4.199, 4.066], [6.312, 6.734, 6.652], [9.824, 6.641, 5.686], [9.802, 9.173, 2.849], [1.028, 9.426, 12.337], [7.482, 13.79, 2.236], [12.919, 0.496, 8.194], [10.122, 4.403, 4.697], [1.892, 7.134, 12.599], [6.871, 11.571, 8.888], [3.824, 12.06, 6.063], [10.195, 11.854, 7.577], [4.282, 4.226, 6.146], [8.095, 8.019, 7.834], [7.358, 0.457, 13.789], [13.134, 2.874, 7.348], [3.238, 7.878, 0.556], [5.691, 1.195, 5.136], [5.759, 11.995, 2.36], [5.848, 1.651, 2.678], [11.39, 7.636, 4.046], [13.786, 6.385, 13.847], [1.737, 5.91, 9.194], [7.557, 6.617, 4.492], [12.478, 11.372, 1.158], [11.0, 5.575, 2.671], [10.736, 9.674, 0.541], [9.577, 2.974, 13.173]], "Ge": [[3.348, 2.563, 9.862], [6.005, 12.006, 4.783], [5.0, 6.148, 3.234], [7.854, 10.826, 12.285], [0.925, 12.921, 2.565], [12.952, 9.561, 9.479], [0.602, 8.362, 7.12], [0.392, 9.85, 0.755], [7.402, 5.942, 0.476], [5.447, 8.395, 13.546], [0.154, 3.963, 9.441], [5.278, 8.694, 5.651], [1.94, 1.075, 13.065], [10.986, 3.051, 10.018], [8.352, 7.003, 11.432]], "Se": [[10.702, 0.334, 1.6], [5.509, 10.606, 12.636], [3.602, 4.212, 3.88], [0.721, 9.541, 5.078], [5.381, 1.823, 10.739], [12.024, 0.944, 10.375], [10.348, 11.285, 3.918], [1.295, 9.785, 8.922], [10.88, 3.513, 7.704], [12.869, 2.429, 3.589], [3.432, 2.442, 0.039], [9.649, 6.223, 13.203], [7.541, 13.662, 5.528], [12.352, 4.846, 10.795], [9.019, 11.364, 0.342], [6.09, 6.471, 12.154], [3.773, 8.173, 3.924], [10.938, 0.094, 6.865], [3.887, 4.821, 9.343], [13.045, 12.636, 13.094], [12.382, 7.817, 7.986], [8.806, 2.992, 10.882], [7.049, 8.294, 1.275], [1.769, 6.335, 6.822], [7.208, 9.997, 5.177], [0.032, 7.749, 1.87], [4.128, 9.992, 7.287], [8.026, 12.658, 10.75], [2.146, 10.947, 1.943], [1.463, 3.002, 11.321], [13.372, 13.083, 4.45], [8.554, 6.05, 9.241], [2.552, 2.483, 6.289], [12.733, 8.869, 11.74], [2.629, 0.319, 3.489], [2.471, 13.244, 11.624], [4.027, 5.702, 1.012], [11.627, 11.534, 9.495], [7.43, 2.851, 0.282]]}}, "structure_relaxed_by_dft": {"cubic_cell_side_angstrom": 13.952, "positions_angstrom": {"As": [[13.5, 11.446, 5.995], [4.59, 12.13, 9.518], [11.272, 10.23, 5.809], [8.814, 9.259, 10.842], [12.918, 2.624, 0.081], [4.243, 13.839, 1.762], [11.369, 2.473, 2.008], [0.012, 0.305, 0.48], [6.69, 9.189, 9.568], [9.947, 0.42, 13.32], [13.288, 4.788, 3.267], [0.589, 4.231, 1.166], [4.707, 13.809, 7.731], [4.976, 13.566, 11.504], [6.62, 3.261, 5.986], [2.536, 0.986, 8.199], [7.517, 4.348, 3.904], [6.344, 6.799, 6.67], [9.882, 6.541, 5.676], [9.733, 9.103, 2.824], [1.018, 9.296, 12.335], [7.492, 13.897, 2.205], [13.012, 0.476, 8.261], [10.004, 4.328, 4.565], [1.836, 6.979, 12.61], [6.92, 11.57, 8.852], [3.831, 12.115, 6.037], [10.239, 11.829, 7.456], [4.283, 4.304, 6.223], [8.141, 8.065, 7.866], [7.465, 0.557, 13.753], [13.193, 2.848, 7.381], [3.205, 7.819, 0.536], [5.618, 1.304, 4.971], [5.838, 12.013, 2.334], [5.742, 1.704, 2.492], [11.382, 7.583, 3.981], [13.753, 6.294, 13.939], [1.684, 5.95, 9.189], [7.607, 6.711, 4.521], [12.357, 11.22, 1.099], [10.949, 5.513, 2.585], [10.573, 9.591, 0.458], [9.804, 2.953, 13.212]], "Ge": [[3.327, 2.575, 9.913], [6.04, 12.053, 4.779], [4.989, 6.18, 3.333], [7.758, 10.847, 12.312], [0.952, 12.918, 2.598], [12.941, 9.593, 9.437], [0.654, 8.453, 7.044], [0.302, 9.716, 0.75], [7.276, 5.93, 0.525], [5.378, 8.39, 13.478], [0.163, 3.96, 9.495], [5.296, 8.764, 5.672], [2.036, 0.912, 13.148], [10.979, 3.061, 9.973], [8.324, 6.992, 11.467]], "Se": [[10.821, 0.158, 1.649], [5.383, 10.592, 12.553], [3.406, 4.413, 4.004], [0.842, 9.653, 4.993], [5.388, 1.928, 10.822], [11.936, 0.907, 10.363], [10.3, 11.24, 3.87], [1.274, 9.92, 8.849], [10.915, 3.493, 7.651], [12.982, 2.457, 3.785], [3.336, 2.478, 0.105], [9.589, 6.176, 13.231], [7.494, 13.811, 5.471], [12.326, 4.866, 10.793], [8.919, 11.36, 0.376], [6.059, 6.412, 12.152], [3.825, 8.317, 3.898], [11.151, 0.033, 6.746], [3.821, 4.866, 9.429], [13.067, 12.469, 13.061], [12.386, 7.934, 7.845], [8.855, 2.975, 10.983], [6.952, 8.343, 1.23], [1.737, 6.368, 6.784], [7.248, 10.069, 5.244], [0.146, 7.65, 1.981], [4.144, 10.057, 7.311], [8.004, 12.668, 10.757], [2.066, 10.982, 1.804], [1.431, 2.951, 11.378], [13.167, 13.056, 4.229], [8.607, 6.075, 9.272], [2.533, 2.53, 6.381], [12.7, 8.831, 11.681], [2.643, 0.277, 3.528], [2.548, 13.169, 11.621], [4.05, 5.682, 1.084], [11.477, 11.457, 9.502], [7.679, 2.909, 0.409]]}}, "run_times": ["melt and quench on a learned NEP in LAMMPS, and an anneal on PET-MAD-S 1.6, 6 runs (98 to 102 atoms): 1,048 to 1,536 s each on 4 vCPUs (AMD EPYC).", "r²SCAN+rVV10 relaxation in VASP, 6 runs (98 to 102 atoms): 406 to 5,325 s each on 16 vCPUs (AMD EPYC, Intel Xeon).", "r²SCAN response to a field in VASP, 4 runs (98 to 102 atoms): 1,101 to 2,363 s each on 16 vCPUs (AMD EPYC, Intel Xeon).", "r²SCAN+rVV10 force constants in VASP, 4 runs (98 to 102 atoms): 453 to 877 s each on 16 vCPUs (AMD EPYC).", "r²SCAN+rVV10 elastic constants in VASP, 6 runs (98 to 102 atoms): 845 to 1,215 s each on 16 vCPUs (AMD EPYC, Intel Xeon).", "HSE06 levels in VASP, 4 runs (98 to 102 atoms): 141 to 277 s each on 16 vCPUs (AMD EPYC, Intel Xeon).", "r²SCAN optical spectrum in VASP, 4 runs (98 to 102 atoms): 342 to 620 s each on 16 vCPUs (AMD EPYC, Intel Xeon)."]}